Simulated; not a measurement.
{"formula": "HfS2", "space_group": "P-3m1", "property": "point defect", "of": {"defect": "Dy on Hf's site"}, "method": {"name": "r²SCAN+rVV10 supercell at one k-point, searched from several starting structures in PBEsol, corrected for its size, and set against HSE06's band edges, with the energies of the states that are stable or nearly so from a larger supercell of 108 atoms, with the 4f electrons of Dy held in the core, as many as Dy³⁺ has", "program": "VASP 6.6.1, with our DFT code for the band edges and the permittivity, and pydefect 0.10.1 for the correction", "known_error": "This sort of defect wasn't checked systematically, but donors' levels deeper than 0.1 eV were 0.4 eV from measured ones on average, and anion vacancies' 0.6 eV; any level at which the 4f shell of Dy gains or loses an electron is missing, and so is any charge that needs one; formation energies were 0.5 eV off for Schottky and Frenkel pairs, nearly all in halides, and a like calculation of neutral oxygen vacancies was 0.8 eV off; those tests had no larger supercell."}, "notes": ["Charges from +1 to −1 were calculated, in a supercell of 54 atoms whose images lie 10.9 Å apart. There, at one mean-value k-point, away from Γ, VASP relaxed ten defect structures with PBEsol, and then, with r²SCAN+rVV10, the best at each charge that the defect held. A relaxation stops, often at its first step in the second functional, once it is predicted to gain under 4 meV more in the first or 8 meV in the second, and that gain is counted. One that runs out of steps may have up to 50 meV left. The size correction (after Kumagai and Oba) uses a static permittivity of 5 to 36 by axis.", "The 4f electrons of Dy are held in the core, so any band edge, level or trapping that they would bring is left out.", "Only the nearest neighbours are listed, so longer bonds may be left out.", "The remaining notes are on the crystal's structure and ground state.", "The gap in r²SCAN+rVV10 is typically 20 to 30% too narrow, by our tests."], "caution": "The crystal's structure or ground state is in some doubt; see the notes after the results.", "values": {"host_band_gap_eV": 1.86, "stable_charges": [0, -1], "transition_levels": [{"charges": "0/-1", "above_valence_band_eV": 0.03, "below_conduction_band_eV": 1.83, "kind": "shallow acceptor"}], "formation_energy_with_fermi_level_at_valence_band_top_eV": {"+1": 2.38, "0": 1.69, "-1": 1.72}, "formation_energy_with_fermi_level_in_mid_gap_eV": 0.79, "growth_for_these_energies": {"favours_the_defect": "most", "chemical_potentials_from_elements_at_0_K_eV": {"Dy": -5.93, "Hf": -5.11}, "in_equilibrium_with": ["solid HfS₃ from the Materials Project", "solid Dy₂HfS₅ from the Materials Project"]}}, "structure": {"cell": {"a": 3.63, "c": 5.88}, "sites": [["Hf", "1a", 0, 0, 0], ["S", "2d", "1/3", "2/3", 0.2445]], "relaxed_in": "r²SCAN+rVV10", "starting_structure": "a calculated one from the Materials Project"}, "ground_state": {"method": "r²SCAN+rVV10", "program": "our DFT code", "energy_above_hull_meV_per_atom": 0, "magnetic_order": "none"}, "notes_on_the_results": {"notes": ["Aligned by the mean electrostatic potential, HSE06's valence-band top lies 0.30 eV below r²SCAN+rVV10's, and its conduction-band bottom 0.20 eV above r²SCAN+rVV10's, whose gap is 1.35 eV with the supercell's settings. These values leave out spin–orbit coupling, which hardly changes the ground state's gap. Unless it is said below, a deep level stays put while those edges move, so its depth changes by that edge's shift.", "With r²SCAN+rVV10, VASP also relaxed the states that are stable or nearly so in a larger supercell, of 108 atoms whose images lie 13.9 Å apart, and corrected them likewise. That changed their energies by −0.12 eV at −1. The results include those changes, while the structures and any other state's energy are the first cell's. Counting from the valence-band top, the first cell alone gave (0/−1) shallow, about 0.03 eV from the valence-band top by a hydrogen-like model. A still larger cell might move the formation energy by up to as much again, either way.", "The level (0/−1) is shallow: no deeper state of its hole was found by a search that began in PBEsol, and a hydrogen-like model with a calculated band mass of 0.79 free-electron masses binds it by roughly 0.03 eV. No positive state was found to be stable in the gap (though the crossing (+1/−1) lies only 0.33 eV inside the valence band).", "At a charge of −1, it has 6 S at 2.67 Å, where Hf had 6 S at 2.54 Å.", "At a charge of +1 it or the atoms near it can rearrange, but the best such structure that was found misses being stable by 0.69 eV where it comes nearest: it has 6 S at 2.57 to 2.83 Å, where Hf had 6 S at 2.54 Å, and lies 0.7 Å off the site, and 2 S atoms have moved 0.7 to 0.8 Å off their sites.", "With the Fermi level less than 0.14 eV below the conduction-band bottom its energy is below zero, so it would form until it had pushed the Fermi level back.", "The remaining notes are on the crystal's structure and ground state.", "Only estimates put some other structures of this formula higher, so one may still be lower. They rest on stored DFT results in our DFT code's r²SCAN, shifted by a fit to the scale of our DFT code's r²SCAN+rVV10. Only the shift depends on structures that a learned potential relaxed."]}, "run_times": {"this_property": ["Our DFT code, r²SCAN single point, 2 runs (3 atoms): 3 s (196 k-points) and 5 s (700 k-points) on 4 vCPUs (AMD EPYC).", "Our DFT code, r²SCAN single point with band energies, 3 runs (3 atoms): from 4 s (320 k-points, bands at 4 k-points) to 6 s (196 k-points, bands at 119 k-points) on 4 vCPUs (AMD EPYC), summing to 15 s.", "Our DFT code, HSE06 single point with band energies (3 atoms, 288 k-points, bands at 4 k-points): 27 s on 16 vCPUs (AMD EPYC).", "Our DFT code, r²SCAN DFPT Γ-point phonons, permittivity and Born charges with their ground state (3 atoms, 288 k-points, 288-point k-mesh for the density and further k-points of its own for the field's response): 22 s on 4 vCPUs (AMD EPYC).", "pydefect, finite-size charge corrections, 11 runs: 2 to 3 s each on 4 vCPUs, summing to 30 s.", "Its runs, timed or not, include those on the perfect crystal, and any on an element, but not those behind its hull of competing phases."]}}